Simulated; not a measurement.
{"formula": "LaNi2Ge", "space_group": "Pmma", "property": "optical response and colour of a metal", "method": {"name": "r²SCAN", "program": "dft", "known_error": "In our tests on 21 metals, its reflectance near 633 nm missed the measured one by 4 percentage points in the median, but by 19 to 28 in copper, TiN and AuAl₂, and in an earlier test by 38 in VN."}, "notes": ["The spectrum is that of independent particles, without local fields or spin–orbit coupling. The free electrons' damping isn't calculated, but taken as 0.1 eV. The transitions between bands are smeared by 0.1 eV, and their lifetimes, which would smooth peaks and dips, are left out.", "A reflectance is a flat surface's at normal incidence, and the colour is that of its mirror reflection in daylight. They and ε are means over polarisations. The film is free-standing and has that mean ε, and the sunlight is AM1.5G. The sphere is far smaller than the wavelength, and a value for a range is a mean over photon energy.", "r²SCAN misplaces the f levels of La, so the transitions from or to them are unreliable.", "The lowest plasmon is taken as the first energy at which ε₁ rises through zero with an ε₂ under 2, or under 5 if that zero is sharp. The strongest peak of energy loss can lie far higher. Over 8 eV ε₁ often grazes zero, so the plasmon can be many eV wide, and another zero could have counted. Its energy hasn't been tested against measurement."], "values": {"unscreened_plasma_energy_of_free_electrons_eV": 3.73, "least_unscreened_plasma_energy_over_polarisations_eV": 3.12, "polarisation_of_plasmon_and_onset": "along b", "lowest_plasmon_eV": 12.96, "interband_onset_eV": null, "reflectance_percent": {"450 nm": 46, "550 nm": 50, "633 nm": 52, "650 nm": 52}, "permittivity_at_633_nm": {"ε1": -1.5, "ε2": 15}, "interband_ε2": {"0.5 eV": 78, "0.75 eV": 48, "1 eV": 37, "1.25 eV": 27, "1.5 eV": 20, "2 eV": 15, "3 eV": 11, "5 eV": 7.4}, "plasmonic_quality_−ε1/ε2_at_633_nm": 0.1, "colour_CIELAB": {"L*": 76, "a*": -1, "b*": 4, "C*": 4}, "sunlight_absorbed_by_an_opaque_piece_percent": 41, "daylight_through_a_10_nm_film_percent": 30, "width_of_hyperbolic_range_eV": 0.0, "absorption_of_a_small_sphere_in_water_um2_per_um3": {"400 to 700 nm": 20, "700 to 1350 nm": 5.9}, "mean_interband_ε2_from_800_to_2500_nm": 38}, "structure": {"cell": {"a": 5.235, "b": 3.988, "c": 6.844}, "sites": [["La", "2e", 0.25, 0, 0.3022], ["Ni", "2b", 0, 0.5, 0], ["Ni", "2e", 0.25, 0, 0.8891], ["Ge", "2f", 0.25, 0.5, 0.7026]], "relaxed_in": "r²SCAN", "starting_structure": "a guess, made by putting other elements into a known structure and scaling its cell"}, "ground_state": {"method": "r²SCAN", "program": "dft", "energy_above_hull_meV_per_atom": 18, "magnetic_order": "none"}, "notes_on_the_results": {"notes": ["The free electrons' plasma energy is 3.73 eV (3.8 along a, 4.2 along b and 3.1 along c). The plasmon is given for light polarised along b, where the crystal conducts best. That polarisation's ε₁ first rises through zero at 2.89 eV, but with an ε₂ of 8.0 that is too damped to count as a plasmon. The lowest zero that is sharp, or has little loss, is the plasmon at 12.96 eV.", "For light polarised along b, the ε₂ of the transitions between bands is already over 1 at 0.3 eV, the lowest energy that is looked at, so no onset is given. A clear window, in which it stays under 1 just above the plasmon, is looked for only where the plasmon lies under 5 eV.", "At 633 nm, by axis, ε is −2.0 + 13i along a, −5.1 + 13i along b and 2.7 + 18i along c. Depending on the polarisation, it reflects 50% along a, 56% along b and 49% along c, a contrast of 7 points.", "The absorption of a small sphere of it in water has no strong, clear peak between 0.5 and 5 eV, but rises to 68 μm² per μm³ by 5 eV. The sphere's plasmon needs ε₁ near −3.5 and a small ε₂.", "From 1.81 eV to 2.73 eV, ε₁ is negative for one polarisation and positive for another, and that is the widest of several such stretches. But to count as hyperbolic it has to be larger in size than ε₂ in both, and no such range is 0.05 eV wide. Within that stretch it comes nearest at 2.24 eV, where ε is −1.1 + 13i along a, −2.4 + 13i along b and 2.8 + 18i along c."]}, "run_times": {"this_property": ["r²SCAN single point with independent-particle optics (8 atoms, 420 k-points, 210-point k-mesh for the optics, 151 bands, k·p interpolation between the k-points): 2.3 min on 4 vCPUs (Intel Xeon)."]}}